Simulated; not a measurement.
{"conductor": "CoSi2 (fluorite)", "boundary": "Σ5 (310)[001] symmetric tilt boundary", "disorientation_deg": 36.9, "guest": "Mo in place of Si", "series": ["The resistance that guests add to the Σ5 (310)[001] symmetric tilt boundary of CoSi2 (fluorite)", "The resistance that Mo adds to conductors' grain boundaries"], "method": "Landauer transmission at zero bias between two semi-infinite perfect crystals, from plane-wave PAW DFT in our DFT code, in r²SCAN, PBEsol and LAK (the meta-GGA of Lebeda, Aschebrock and Kümmel), all on one structure. The junction's potential comes from a slab of 357 atoms, with about 15 Å or more of each crystal, k-points that span 38 Å or more, a Gaussian smearing of 0.1 eV and no search for lower electronic states. Each crystal's potential comes from a bulk run of its own. The plane waves fade out smoothly around 510 eV in r²SCAN, 390 eV in PBEsol and 570 eV in LAK. The conductance per area, G, is averaged over the electrons' energies at 300 K, with the atoms at rest, and is summed over 301 inequivalent k-points in r²SCAN, which the program refined. With G₁ and G₂ the perfect crystals' ballistic conductances, the specific resistance is 1/G − (1/G₁ + 1/G₂)/2, a formula that takes the arriving electrons' directions to be randomised. 1 fΩ m² is 10⁻¹⁵ Ω m². Those sizes and methods are of the cell with 1.12 guests per nm². The clean boundary has the same cutoffs, in its own repeat.", "structure_found_by": "The clean boundary is flat, ordered and at 0 K. 6,984 trials on interatomic potentials, ranked by the learned potential PET-MAD, proposed its forms, at the crystal's own composition. r²SCAN relaxed the best in a periodic bicrystal, whose boundaries are about 12 Å apart, and this is the lowest that ended soundly, or the simplest that ties with it. It was then set between two perfect crystals at r²SCAN's lattice, which were held at the offset of that bicrystal's grains, and r²SCAN relaxed the 19 Å between them again, in a slab with about 7 Å or more of each. At 1.12 guests per nm², a learned potential proposed the guest's sites, r²SCAN relaxed 6 of them, and the lowest sound one was taken. Every cell was relaxed as a bicrystal with guests at one of its two boundaries, whose grains could part and slide, and then between perfect crystals as the clean one was. The guests are an ordered array, and not a random one. The dilute guest had no moment over 0.1 μB, so no cell has spin.", "tests": "On 15 ordered grain boundaries in 11 conductors, 25 Å of each crystal in the slab changed the resistance by at most 0.5%. Relaxing a region about 10 Å thicker around each of those boundaries changed its resistance by at most 2%. As a second code, SIESTA with TBtrans repeated 200 of our smaller ordered boundaries in PBEsol, on the same structures and by the same formula. Of those, 95 had a guest, and 183 were drawn at random. It gave no result on 2 more. Our DFT code's whole resistance differed from SIESTA's by a median 1.3%, and by at most 20%. In seven null tests, in which the guest was the host's own atom in a shaken supercell, the resistance came within 1.5% of the clean boundary's, and our margin for a real change is twice that. Without the refined run, what the guests add in the main method moved by a median 0.2% of the clean boundary's resistance, and by at most 3%, in 51 cells of 19 cases. A null test at copper's coherent twin was then 3.6% off, so without that run the margin is 7% at a boundary that reflects under a tenth.", "lab_check": "We found no usable measurement of what a known amount of an impurity adds to a boundary's resistance. On elemental metals' clean boundaries this method missed its lab check, as in earlier studies, since real polycrystals resisted up to several times as much.", "doubts": ["Some of these results are doubtful; see the notes after them."], "the_dilute_site": {"about": "In r²SCAN, PBEsol and RPBE, on r²SCAN's structures, scaled to each method's lattice, at a fixed length and at 0 K. A negative energy favours the boundary over the guest's lowest such site in the bulk. In 20 tests, twice the area moved such an energy by about 0.04 eV on average (3 to 6% of the mean size), and by 0.2 eV at most. The lab check above isn't of these energies.", "sort": "in place of Si", "distance_from_the_boundary's_plane_A": 0.78, "segregation_energy_eV": {"r²SCAN": -0.9, "PBEsol": -0.82, "RPBE": -0.75}}, "by_coverage": [{"guests_per_nm2": 1.12, "guests'_spacing_along_their_rows_and_between_those_A": [8.4, 10.6], "doubts": ["Some of these results are doubtful; see the notes after them."], "results": {"r²SCAN": {"specific_resistance_fOhm_m2": 2.46, "conductance_per_fOhm_m2": 0.2689, "perfect_crystal's_ballistic_conductance_per_fOhm_m2": 0.795, "percent_of_channels_reflected": 66.2, "program's_estimate_of_the_k_sum's_error_in_the_conductance_percent": 0.7}, "PBEsol": {"specific_resistance_fOhm_m2": 2.34, "conductance_per_fOhm_m2": 0.2792, "perfect_crystal's_ballistic_conductance_per_fOhm_m2": 0.809, "percent_of_channels_reflected": 65.5, "program's_estimate_of_the_k_sum's_error_in_the_conductance_percent": 0.7}, "LAK": {"specific_resistance_fOhm_m2": 2.58, "conductance_per_fOhm_m2": 0.2599, "perfect_crystal's_ballistic_conductance_per_fOhm_m2": 0.787, "percent_of_channels_reflected": 67.0, "program's_estimate_of_the_k_sum's_error_in_the_conductance_percent": 0.7}}, "clean_boundary's_specific_resistance_fOhm_m2": {"r²SCAN": 2.35, "PBEsol": 2.23, "LAK": 2.47}, "added_resistance_fOhm_m2": {"r²SCAN": 0.11, "PBEsol": 0.12, "LAK": 0.1}, "added_as_percent_of_the_clean": {"r²SCAN": 5, "PBEsol": 5, "LAK": 4}, "agreement": "All 3 methods with a value have it raise the resistance, by 4% to 5%.", "in_r²SCAN": {"guest's_neighbours_within_1.25_times_its_shortest_bonds_A": {"Si": [2.42, 2.5, 2.53, 2.54, 2.55, 2.84, 2.94, 2.99], "Co": [2.57, 2.78, 2.79, 2.86, 3.0]}, "widening_over_the_clean_boundary_A": -0.04, "grains'_slide_from_the_start_A": 0.09, "largest_change_in_a_distance_under_3.5_A_from_the_start_A": 0.04, "guest's_Bader_charge_e": 0.48}, "notes_on_the_results": {"doubts": ["In r²SCAN and PBEsol and LAK this cell or the clean one lacks the second, refined self-consistent run, so their difference is less sure."]}}], "the_boundary": {"about": "In r²SCAN, for the clean boundary in the periodic bicrystal. A bond joins unlike atoms within 2.88 Å. An atom is disturbed if its neighbours lie, as a root mean square, over a tenth of the shortest bond from their places in either grain.", "lattice_constants_A": [5.316, 5.316, 5.316], "energy_J_m2": 1.29, "excess_volume_A3_per_A2": 0.22, "repeat's_area_A2": 89.4, "the_boundary's_plane_is": "no mirror or glide plane", "disturbed_atoms_per_nm2": 56.0, "net_bonds_missing_per_nm2": 7.8, "shortest_distances_A": {"bicrystal": {"Co–Co": 2.49, "Co–Si": 2.18, "Si–Si": 2.38}, "bulk": {"Co–Co": 3.76, "Co–Si": 2.3, "Si–Si": 2.66}}}, "structure_at_1.12_guests_per_nm2": {"guest's_place_among_the_atoms_between_counted_from_0": 74, "repeat_in_the_plane_A": [[10.6311, 0.0, 0.0], [0.0, 8.4046, 0.0]], "lower_crystal": {"fills_the_heights_below_A": 2.403, "vectors_A": [[-5.3155, 0.0, 0.0], [0.0, -8.4046, 0.0], [2.6578, -2.5214, 0.8405]], "atoms_A": [["Co", 5.304, 0.144, 6.185], ["Si", 6.633, -0.697, 7.866], ["Si", 9.291, -2.378, 11.228]]}, "atoms_between_A": [["Si", 3.977, 6.028, 2.826], ["Si", 9.286, 6.03, 2.821], ["Si", 1.319, 6.03, 2.823], ["Si", 6.633, 6.029, 2.826], ["Co", 5.304, 1.826, 2.825], ["Co", -0.012, 1.826, 2.821], ["Si", 6.635, 3.505, 3.666], ["Si", 1.319, 3.504, 3.665], ["Si", 3.973, 3.503, 3.667], ["Si", 9.289, 3.505, 3.665], ["Co", 7.961, 7.713, 3.662], ["Co", 2.65, 7.713, 3.665], ["Si", 9.281, 0.993, 4.497], ["Si", 3.983, 0.98, 4.509], ["Si", 6.629, 0.983, 4.515], ["Si", 1.315, 0.986, 4.502], ["Co", -0.018, 5.189, 4.499], ["Co", 5.31, 5.189, 4.506], ["Si", 1.307, 6.877, 5.329], ["Si", 6.633, 6.876, 5.342], ["Si", 9.286, 6.873, 5.339], ["Si", 3.989, 6.878, 5.341], ["Co", 2.645, 2.655, 5.355], ["Co", 7.96, 2.663, 5.354], ["Si", 1.322, 4.352, 6.162], ["Si", 9.284, 4.36, 6.186], ["Co", 10.597, 0.159, 6.177], ["Si", 3.985, 4.335, 6.17], ["Co", 5.314, 0.148, 6.211], ["Si", 6.653, 4.36, 6.183], ["Co", 2.652, 6.033, 6.995], ["Si", 1.307, 1.824, 7.039], ["Si", 3.95, 1.795, 7.04], ["Si", 9.278, 1.841, 7.065], ["Co", 7.964, 6.061, 7.034], ["Si", 6.666, 1.816, 7.072], ["Si", 1.302, 7.688, 7.801], ["Co", -0.001, 3.542, 7.861], ["Co", 5.333, 3.497, 7.856], ["Si", 9.28, 7.753, 7.879], ["Si", 3.981, 7.708, 7.899], ["Si", 6.626, 7.718, 7.904], ["Si", 4.005, 5.19, 8.617], ["Si", 1.336, 5.212, 8.675], ["Si", 9.33, 5.25, 8.684], ["Si", 6.664, 5.177, 8.691], ["Co", 2.565, 0.905, 8.753], ["Co", 7.969, 0.997, 8.819], ["Si", 3.928, 2.621, 9.401], ["Si", 1.319, 2.681, 9.526], ["Si", 9.329, 2.702, 9.559], ["Co", 0.026, 7.018, 9.592], ["Co", 5.289, 6.835, 9.618], ["Si", 6.62, 2.743, 9.662], ["Co", 2.755, 4.322, 10.306], ["Si", 6.543, 0.138, 10.382], ["Co", 8.076, 4.406, 10.377], ["Si", 3.863, 0.113, 10.512], ["Si", 9.302, 0.29, 10.573], ["Si", 1.331, 0.27, 10.659], ["Si", 1.354, 6.01, 11.07], ["Si", 9.128, 6.294, 11.102], ["Co", 5.106, 1.851, 11.129], ["Si", 3.908, 6.024, 11.144], ["Si", 6.622, 5.924, 11.183], ["Co", 0.002, 2.068, 11.366], ["Co", 10.31, 4.71, 12.043], ["Si", 1.6, 3.556, 12.067], ["Si", 4.096, 3.64, 12.234], ["Co", 6.486, 3.618, 12.248], ["Si", 8.721, 3.158, 12.308], ["Co", 2.571, 7.393, 12.413], ["Si", 6.891, 1.363, 12.42], ["Co", 7.808, 7.672, 12.441], ["Mo", 2.309, 1.432, 13.172], ["Si", 10.413, 1.44, 13.412], ["Si", 1.178, 5.647, 13.533], ["Si", 6.575, 5.687, 13.54], ["Si", 3.82, 5.798, 13.552], ["Si", 9.126, 5.819, 13.564], ["Co", 5.034, 1.778, 13.583], ["Co", 2.641, 4.003, 14.21], ["Si", 3.952, 8.276, 14.302], ["Si", 1.274, 7.988, 14.337], ["Co", 7.909, 4.057, 14.347], ["Si", 6.468, 8.333, 14.355], ["Si", 9.09, 8.158, 14.39], ["Co", 5.208, 6.574, 15.101], ["Si", 6.505, 2.418, 15.209], ["Co", 10.511, 6.543, 15.201], ["Si", 1.249, 2.474, 15.244], ["Si", 9.116, 2.401, 15.266], ["Si", 3.856, 2.409, 15.341], ["Co", 2.507, 0.682, 15.923], ["Si", 1.244, 4.879, 16.015], ["Si", 3.867, 4.909, 16.026], ["Co", 7.83, 0.677, 16.032], ["Si", 6.537, 4.901, 16.042], ["Si", 9.172, 4.877, 16.059], ["Si", 3.868, 7.425, 16.831], ["Co", 10.529, 3.197, 16.859], ["Si", 6.501, 7.397, 16.875], ["Si", 1.202, 7.42, 16.893], ["Si", 9.18, 7.41, 16.892], ["Co", 5.196, 3.247, 16.912], ["Si", 1.217, 1.503, 17.701], ["Co", 2.539, 5.74, 17.686], ["Si", 3.844, 1.514, 17.704], ["Si", 9.17, 1.527, 17.724], ["Si", 6.515, 1.535, 17.713], ["Co", 7.848, 5.733, 17.717], ["Si", 9.185, 4.044, 18.552], ["Si", 1.209, 4.054, 18.554], ["Co", 10.508, 8.259, 18.559], ["Co", 5.171, 8.252, 18.539], ["Si", 3.854, 4.062, 18.575], ["Si", 6.527, 4.064, 18.582], ["Si", 3.857, 6.568, 19.393], ["Si", 9.179, 6.569, 19.402], ["Si", 6.513, 6.576, 19.398], ["Si", 1.205, 6.563, 19.391], ["Co", 2.53, 2.356, 19.38], ["Co", 7.847, 2.369, 19.4], ["Si", 1.204, 0.685, 20.246], ["Si", 6.511, 0.681, 20.232], ["Si", 3.861, 0.682, 20.244], ["Si", 9.172, 0.685, 20.245], ["Co", 10.508, 4.881, 20.23], ["Co", 5.185, 4.893, 20.246], ["Si", 9.178, 3.206, 21.083], ["Si", 3.854, 3.204, 21.077], ["Si", 1.208, 3.201, 21.076], ["Si", 6.515, 3.207, 21.083], ["Co", 7.846, 7.409, 21.078], ["Co", 2.529, 7.407, 21.072], ["Si", 6.519, 5.73, 21.918], ["Si", 1.2, 5.727, 21.915], ["Si", 9.177, 5.726, 21.914], ["Si", 3.856, 5.73, 21.92], ["Co", 5.188, 1.527, 21.92], ["Co", 10.505, 1.527, 21.923]], "upper_crystal": {"fills_the_heights_above_A": 22.34, "vectors_A": [[5.3155, 0.0, 0.0], [0.0, 8.4046, 0.0], [-2.6578, 2.5214, 0.8405]], "atoms_A": [["Co", 10.504, 1.525, 13.516], ["Si", 9.175, 2.366, 15.197], ["Si", 6.517, 4.046, 18.558]]}}, "notes_on_the_results": {"doubts": ["Few or none of the search's random starts led straight to this form, so a lower one may well exist."]}, "run_times": ["r²SCAN relaxation between two leads, in our DFT code (231 atoms): 19 s on one H200.", "r²SCAN relaxation of a bicrystal and its third vector, in our DFT code (174 atoms): 15 s on one H100.", "r²SCAN relaxation of a bicrystal and its third vector, in our DFT code (174 atoms): 60 s on 32 vCPUs (AMD EPYC).", "r²SCAN relaxation between two leads, in our DFT code (237 atoms): 232 s on 32 vCPUs (AMD EPYC).", "r²SCAN transmission in our DFT code, 2 runs (351 to 357 atoms): 366 to 470 s each on one H100.", "PBEsol transmission in our DFT code, 2 runs (351 to 357 atoms): 323 to 327 s each on one H100.", "LAK transmission in our DFT code, 2 runs (351 to 357 atoms): 428 to 471 s each on one H100."]}